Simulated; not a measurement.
{"formula": "CaLa2S2F4", "space_group": "I4/mmm", "property": "Bader charges", "method": {"name": "r²SCAN, with Bader's analysis of the density", "program": "our DFT code", "known_error": "In our tests on over 100 crystals, our DFT code's and VASP's mean charges of an element differed by 0.01 e in the median, and by about 0.3 e at most, in perchlorates, where our DFT code's match a calculation with all the electrons."}, "notes": ["A Bader charge is not an oxidation state: in a salt it's usually smaller, and in an alloy it also counts how the atoms share the space.", "Our own script averages the atoms' charges, and gives any maximum of the density on a bond between two like atoms of a non-metal or metalloid to those atoms.", "The remaining notes are on the crystal's structure and ground state.", "The gap in r²SCAN is typically 20 to 30% too narrow, by our tests."], "values": {"mean_charges_e": {"Ca": 1.71, "La": 2.09, "S": -1.26, "F": -0.84}, "mean_basin_volumes_Å3": {"Ca": 11.6, "La": 18.7, "S": 25.9, "F": 13.6}}, "structure": {"cell": {"a": 3.995, "c": 19.458}, "sites": [["Ca", "2a", 0, 0, 0], ["La", "4e", 0, 0, 0.3482], ["S", "4e", 0, 0, 0.1956], ["F", "8g", 0, 0.5, 0.0675]], "relaxed_in": "r²SCAN", "starting_structure": "a calculated one, made by putting other elements into a structure from the Materials Project or the Crystallography Open Database and relaxing it with the learned potential PET-OMat"}, "ground_state": {"method": "r²SCAN", "program": "our DFT code", "energy_above_hull_meV_per_atom": 5, "magnetic_order": "none"}, "run_times": {"this_property": ["Our DFT code, r²SCAN single point with Bader charges (9 atoms, 256 k-points): 10 s on 4 vCPUs (AMD EPYC)."]}}